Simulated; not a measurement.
{"material": "amorphous Si₉₅B₅ oxynitride with 58% N", "family": "silicate glasses and oxynitrides", "design": {"base": "Si", "second": "B", "second_percent": 5, "third": null, "third_percent": 0, "fourth": null, "fourth_percent": 0, "nitrogen": 58}, "nominal_atomic_percent": {"B": 1.98, "N": 35.08, "O": 25.41, "Si": 37.53}, "method": "One cell of this glass, which learned potentials quenched from the melt and DFT then relaxed. One cell's values scatter about the glass's. Springs kept the hot anions from pairing. So fast a quench leaves more disorder than a real glass has, and the composition may really crystallise or unmix. VASP then calculated the cells in r²SCAN+rVV10 at one k-point, without spin. A cell counts as relaxed if no force is over 0.15 eV/Å. A learned potential proposes how the ions follow a strain or a field, and directions in which it slides are pinned. That can leave one cell's modulus a fifth too high. The moduli are Voigt's averages, an upper bound. Neighbours are counted within 1.32 times the cation's usual distance to its three nearest anions, and their means are over the cations. The mean bond length averages each kind of bond's median. The formation energy is from the elements' crystals and molecules, whose runs had their own cutoff and k-meshes, with no correction. The electrons' responses are plain r²SCAN's. The spectrum is of independent electrons on a finer mesh, with the empty bands raised by HSE06's shift. Tauc's line is fitted where α is 30,000 to 200,000 per cm, and no gap is given where it ends well below the cells' lowest transitions. The index is at 633 nm, from ε∞ in a finite field, with that spectrum's dispersion.", "check_against_measurements": {"summary": "Against measurements on dense films and bulk glasses of oxides and oxynitrides, this method's mean error, and its root-mean-square error in a change, were: density 1% low and 5% (45 cases); Young's modulus 18% low and 21% (29 cases); index 1% high and 3% (34 cases); dielectric constant κ 3% low and 37% (76 cases); Tauc gap 13% low and 23% (31 cases, and 1 with no value). Over amorphous materials of all sorts, they were 1% high and 2% for 50 bond lengths, and 1% high and 13% for 53 coordination numbers. No formation energy or thermal conductivity was compared.", "properties": {"density": {"bar": "met", "least_change_taken_as_resolved": "12%"}, "Young's modulus": {"bar": "missed, with an error in a change of 21% (23% among films), against a bar of 11% and 64% for predicting no change", "least_change_taken_as_resolved": "26%"}, "refractive index": {"bar": "missed, with an error in a change of 4.1% among films, against a bar of 3.5% and 19% for predicting no change", "least_change_taken_as_resolved": "7%"}, "dielectric constant κ": {"bar": "missed, with an error in a change of 37% (45% among films), against a bar of 15% and 90% for predicting no change", "least_change_taken_as_resolved": "57%"}, "Tauc gap": {"bar": "missed, with an error in a change of 23%, against a bar of 9% and 39% for predicting no change", "least_change_taken_as_resolved": "26%"}, "mean bond length": {"bar": "missed, with an error in a change of 2.7% among films, against a bar of 2% and 22% for predicting no change", "least_change_taken_as_resolved": "4%"}, "mean coordination number": {"bar": "missed, with an error in a change of 13% (15% among films), against a bar of 10% and 69% for predicting no change", "least_change_taken_as_resolved": "17%"}}}, "atoms_in_the_cell": {"B": 2, "N": 36, "O": 27, "Si": 39}, "density_g_per_cm3": 2.523, "youngs_modulus_gpa": 146.457, "mean_coordination": 3.902, "mean_bond_length_angstrom": 1.69, "formation_energy_ev_per_atom": -1.715, "bulk_modulus_gpa": 86.478, "shear_modulus_gpa": 60.135, "hse06_gap_between_levels_at_gamma_ev": 0.175, "failures": ["It gave no response to a field. Its gap in r²SCAN is under 0.25 eV, which is too narrow for a finite field."], "structure_from_the_learned_potential": {"cubic_cell_side_angstrom": 11.058, "positions_angstrom": {"B": [[7.159, 8.2, 5.39], [0.962, 3.389, 1.396]], "N": [[2.253, 4.731, 7.753], [3.007, 8.592, 1.933], [6.181, 9.178, 5.554], [5.561, 3.223, 3.626], [7.807, 10.924, 6.745], [10.303, 10.934, 2.492], [0.143, 3.004, 9.303], [9.71, 1.807, 0.447], [9.16, 0.047, 9.105], [4.991, 4.455, 1.129], [8.29, 8.022, 6.339], [5.433, 0.849, 5.175], [6.694, 3.209, 6.139], [5.352, 9.916, 1.26], [2.382, 3.131, 1.229], [0.442, 6.504, 2.309], [0.519, 9.254, 0.877], [0.598, 2.318, 2.434], [8.503, 3.509, 10.361], [0.798, 9.205, 3.67], [9.184, 5.017, 6.114], [9.839, 3.63, 3.921], [3.731, 3.501, 5.713], [4.934, 7.258, 0.24], [10.487, 6.689, 4.831], [9.47, 8.676, 9.332], [4.56, 2.799, 8.226], [7.633, 3.271, 1.9], [0.069, 4.263, 0.681], [0.323, 0.495, 7.708], [0.345, 1.005, 4.796], [0.211, 6.933, 10.434], [3.218, 1.825, 3.635], [0.908, 4.036, 5.057], [6.759, 9.599, 10.287], [9.229, 2.357, 7.327]], "O": [[6.646, 5.616, 2.779], [9.415, 10.048, 4.767], [2.538, 8.111, 10.454], [7.585, 4.574, 8.078], [9.621, 8.325, 2.593], [10.319, 9.481, 6.977], [6.609, 5.463, 10.298], [4.894, 0.703, 10.107], [8.88, 9.956, 0.562], [1.306, 2.419, 6.862], [2.698, 5.919, 0.952], [2.128, 0.107, 1.896], [3.966, 5.121, 9.904], [7.832, 1.784, 4.204], [4.949, 5.106, 7.465], [5.199, 7.939, 3.088], [6.996, 1.112, 0.435], [6.935, 1.576, 8.667], [7.2, 7.82, 1.471], [3.907, 10.252, 3.749], [8.976, 6.008, 9.808], [7.413, 7.435, 4.257], [3.288, 4.587, 3.199], [0.828, 9.518, 9.219], [10.366, 6.787, 7.694], [2.728, 0.3, 5.875], [5.195, 0.03, 7.595]], "Si": [[8.039, 2.36, 0.469], [0.218, 2.684, 4.189], [10.908, 2.142, 7.975], [3.829, 0.528, 4.657], [3.291, 7.492, 0.663], [10.898, 7.607, 3.404], [8.473, 9.792, 10.043], [4.437, 9.275, 2.588], [6.14, 10.657, 6.292], [10.017, 9.522, 1.57], [3.922, 3.366, 4.06], [0.349, 5.965, 0.795], [8.284, 0.987, 7.962], [10.412, 4.939, 4.896], [3.35, 4.524, 1.573], [0.966, 8.511, 10.469], [9.998, 7.099, 9.245], [10.221, 3.199, 10.568], [6.128, 8.536, 0.465], [5.16, 5.588, 10.881], [10.127, 1.434, 1.998], [10.774, 10.551, 4.073], [5.155, 3.632, 6.812], [8.253, 3.759, 6.849], [8.879, 9.636, 6.253], [10.543, 10.127, 8.466], [8.671, 2.681, 3.145], [6.641, 7.218, 2.892], [5.299, 1.309, 8.623], [9.479, 6.762, 6.311], [2.108, 3.875, 6.368], [7.901, 4.861, 9.602], [1.627, 9.57, 2.147], [6.389, 2.205, 4.767], [2.258, 1.665, 2.264], [3.732, 4.491, 8.443], [1.25, 0.826, 6.316], [5.952, 10.974, 0.012], [6.214, 4.136, 2.325]]}}, "structure_relaxed_by_dft": {"cubic_cell_side_angstrom": 11.056, "positions_angstrom": {"B": [[7.166, 8.182, 5.404], [0.985, 3.366, 1.377]], "N": [[2.248, 4.694, 7.774], [3.012, 8.572, 1.95], [6.143, 9.111, 5.687], [5.554, 3.207, 3.621], [7.788, 10.909, 6.75], [10.296, 10.917, 2.483], [0.042, 3.175, 9.196], [9.734, 1.842, 0.425], [9.147, 0.044, 9.102], [5.005, 4.459, 1.131], [8.291, 8.031, 6.354], [5.438, 0.819, 5.164], [6.668, 3.214, 6.134], [5.359, 9.916, 1.278], [2.401, 3.096, 1.194], [0.465, 6.476, 2.321], [0.53, 9.24, 0.884], [0.611, 2.303, 2.432], [8.478, 3.525, 10.352], [0.789, 9.193, 3.668], [9.173, 5.012, 6.111], [9.844, 3.634, 3.894], [3.711, 3.514, 5.703], [4.926, 7.255, 0.256], [10.47, 6.683, 4.826], [9.467, 8.669, 9.308], [4.549, 2.806, 8.235], [7.631, 3.27, 1.894], [0.114, 4.26, 0.655], [0.333, 0.529, 7.743], [0.339, 1.002, 4.808], [0.237, 6.945, 10.426], [3.217, 1.812, 3.638], [0.901, 4.04, 5.052], [6.747, 9.598, 10.282], [9.203, 2.349, 7.313]], "O": [[6.66, 5.611, 2.823], [9.4, 10.041, 4.762], [2.563, 8.128, 10.45], [7.55, 4.579, 8.072], [9.623, 8.296, 2.584], [10.331, 9.516, 6.982], [6.606, 5.522, 10.27], [4.886, 0.715, 10.134], [8.894, 9.928, 0.546], [1.296, 2.429, 6.863], [2.67, 5.909, 0.94], [2.139, 0.094, 1.892], [3.962, 5.094, 9.933], [7.836, 1.79, 4.212], [4.888, 5.117, 7.463], [5.225, 7.949, 3.115], [7.014, 1.106, 0.428], [6.919, 1.58, 8.669], [7.205, 7.802, 1.454], [3.903, 10.218, 3.779], [9.015, 5.984, 9.782], [7.437, 7.498, 4.242], [3.271, 4.566, 3.174], [0.823, 9.532, 9.228], [10.387, 6.801, 7.676], [2.725, 0.304, 5.888], [5.177, 0.041, 7.61]], "Si": [[8.043, 2.366, 0.462], [0.218, 2.675, 4.176], [10.887, 2.175, 7.929], [3.817, 0.515, 4.655], [3.288, 7.488, 0.67], [10.905, 7.589, 3.399], [8.459, 9.78, 10.036], [4.433, 9.262, 2.594], [6.117, 10.671, 6.318], [10.023, 9.496, 1.564], [3.913, 3.358, 4.046], [0.413, 5.964, 0.787], [8.264, 0.986, 7.967], [10.405, 4.937, 4.884], [3.349, 4.502, 1.545], [0.994, 8.522, 10.468], [10.028, 7.088, 9.235], [10.203, 3.271, 10.566], [6.121, 8.531, 0.464], [5.169, 5.598, 10.892], [10.142, 1.42, 1.978], [10.768, 10.538, 4.071], [5.134, 3.642, 6.798], [8.224, 3.769, 6.843], [8.893, 9.646, 6.259], [10.556, 10.16, 8.474], [8.674, 2.672, 3.131], [6.656, 7.216, 2.886], [5.284, 1.313, 8.649], [9.485, 6.753, 6.306], [2.095, 3.859, 6.344], [7.891, 4.882, 9.592], [1.64, 9.556, 2.156], [6.383, 2.199, 4.761], [2.271, 1.654, 2.255], [3.743, 4.446, 8.489], [1.241, 0.82, 6.321], [5.954, 10.969, 0.026], [6.215, 4.137, 2.336]]}}, "run_times": ["melt and quench on the learned potential PET-MAD-S 1.6 (with VASP's single points, to correct its pressure), 6 runs (96 to 104 atoms): 7,238 to 11,504 s each on 4 vCPUs (AMD EPYC).", "r²SCAN+rVV10 relaxation in VASP, 6 runs (96 to 104 atoms): 246 to 3,283 s each on 16 vCPUs (AMD EPYC).", "r²SCAN response to a field in VASP, 3 runs (96 to 101 atoms): 1,043 to 1,639 s each on 16 vCPUs (AMD EPYC).", "r²SCAN+rVV10 force constants in VASP, 3 runs (96 to 101 atoms): 333 to 798 s each on 16 vCPUs (AMD EPYC, Intel Xeon).", "r²SCAN+rVV10 elastic constants in VASP, 6 runs (96 to 104 atoms): 488 to 3,379 s each on 16 vCPUs (AMD EPYC, Intel Xeon).", "HSE06 levels in VASP, 4 runs (96 to 104 atoms): 106 to 2,250 s each on 16 vCPUs (AMD EPYC).", "r²SCAN optical spectrum in VASP, 4 runs (96 to 104 atoms): 477 to 1,410 s each on 16 vCPUs (AMD EPYC).", "r²SCAN response to a field in VASP, with no result: 643 s on 16 vCPUs (AMD EPYC)."]}